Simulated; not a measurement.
{"formula": "Ni2Si", "space_group": "Pnma", "property": "the elastic constants, and the bulk, shear and Young's moduli", "method": {"name": "small strains, starting from the crystal as relaxed in revPBE+D3", "program": "our DFT code", "run_in": "revPBE+D3", "as_run": ["Our DFT code strained the relaxed crystal, in revPBE+D3."], "in_general": "The cell is strained slightly along each independent direction, its atoms are relaxed, and the elastic constants are read from the stresses, in the ground state's own method and magnetic order. The moduli are Hill's means for a dense polycrystal at 0 K. They say how a perfect crystal gives at first, and nothing of when it yields or breaks. Our DFT code, VASP or ABINIT gives the forces and stresses, and our own scripts fit the constants to them. Outside our DFT code they also relax the atoms, and they correct VASP's stress for its cutoff."}, "notes": ["Our DFT code strained the relaxed crystal, in revPBE+D3."], "values": {"bulk_modulus_in_GPa": 224, "shear_modulus_in_GPa": 81, "Young's_modulus_in_GPa": 216}, "structure": {"cell": {"a": 4.866, "b": 3.686, "c": 6.973}, "sites": [["Ni", "4c", 0.0434, 0.25, 0.2092], ["Ni", "4c", 0.172, 0.25, 0.5606], ["Si", "4c", 0.205, 0.25, 0.8875]], "relaxed_in": "revPBE+D3", "starting_structure": "a measured one from the Crystallography Open Database"}, "notes_on_the_results": {"notes": ["Elastic constants in GPa (atoms relaxed under strains of about 2%, x along a and y in the plane of a and b): C₁₁ = 296, C₁₂ = 159, C₁₃ = 153, C₂₂ = 389, C₂₃ = 177, C₃₃ = 378, C₄₄ = 73.2, C₅₅ = 62.0, C₆₆ = 84.4.", "A polycrystal, by Hill's mean: bulk modulus 224 GPa, shear modulus 80.8 GPa, Young's modulus 216 GPa, Poisson's ratio 0.34."]}, "run_times": {"this_calculation": ["Our DFT code, revPBE+D3 relaxation in a fixed cell for the elastic constants, 6 runs (12 atoms, 2,520 k-points): from 1.7 min (5 steps) to 3.4 min (4 steps) on 16 vCPUs, summing to 14 min."]}}